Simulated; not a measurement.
{"formula": "Sc4RhCu2In", "space_group": "R-3m", "property": "orbital make-up of the electronic states", "method": {"name": "r²SCAN, with Löwdin's projections of the states", "program": "our DFT code", "known_error": "In our tests on 61 crystals, our DFT code and VASP agreed within 0.05 eV on a centre and 1 point on a share nine times in ten, but another choice of orbitals often changes a share by 10 to 60% of itself, and typically moves a centre by 0.1 eV, or by 0.3 for an early metal's d and 0.7 for a metal's p."}, "notes": ["Our DFT code projects the states on free atoms' orbitals, made orthogonal by Löwdin's method, and our own script averages over energy, so counts and shares are approximate.", "A shell's centre is the mean energy of the middle 80% of its filled states, over all its element's atoms, and its marks are the means around their 10% and 90% points. Its count includes its share of the bonds, so a formally empty shell has one too.", "Energies are from the Fermi level, and states are counted down to −12 eV, or −17 for Sc 3d, In 5s and In 5p. A shell may have gaps between its marks, so its centre is a mean and needn't be a level. Weight in a distant band can pull a mark far out, and the centre too.", "Densities of states are of both spins, and are converged to about 5%, except beside narrow peaks and in dips. Those at the Fermi level are averaged over about 0.1 eV, so beside a steep edge they take in its tail.", "The rest of the states lies in shells that aren't named, such as most elements' outer s, or in no orbital, as between the atoms. Most metals' empty p shells aren't projected on, so their neighbours' counts and shares take in part of that weight.", "The d shell of Sc is wide enough to take in part of the neighbours' states, so its weight in the filled states and at the Fermi level can be too high.", "These states are calculated without spin–orbit coupling, which would split In 5p."], "structure": {"cell": {"a": 4.692, "c": 22.988}, "sites": [["Sc", "6c", 0, 0, 0.1157], ["Sc", "6c", 0, 0, 0.3683], ["Rh", "3a", 0, 0, 0], ["Cu", "6c", 0, 0, 0.2436], ["In", "3b", 0, 0, 0.5]], "relaxed_in": "r²SCAN", "starting_structure": "a calculated one from the Alexandria database"}, "values": {"filled_shells": {"Sc 3d": {"electrons_per_atom": 1.9, "centre_eV": -2.04, "lower_mark_eV": -4.1, "upper_mark_eV": -0.3}, "Rh 4d": {"electrons_per_atom": 8.4, "centre_eV": -2.9, "lower_mark_eV": -3.8, "upper_mark_eV": -2.0}, "Cu 3d": {"electrons_per_atom": 9.7, "centre_eV": -3.22, "lower_mark_eV": -3.6, "upper_mark_eV": -2.5}, "In 5s": {"electrons_per_atom": 1.3, "centre_eV": -6.13, "lower_mark_eV": -7.6, "upper_mark_eV": -2.8}, "In 5p": {"electrons_per_atom": 2.9, "centre_eV": -2.37, "lower_mark_eV": -4.9, "upper_mark_eV": -0.7}}, "states_at_the_fermi_level_per_eV_per_atom": 0.6, "mean_states_per_eV_per_atom_in_ranges_from_the_fermi_level": {"−1.5 to 0 eV": 0.56, "−0.3 to 0 eV": 0.53, "0 to 0.3 eV": 0.73, "0 to 1.5 eV": 0.91}, "shares_at_the_fermi_level_percent": {"Sc 3d": 62, "In 5p": 6, "Cu 3d": 5, "Rh 4d": 4, "the rest": 23}, "states_at_the_fermi_level_per_eV_per_atom_of_its_element": {"Sc 3d": 0.75, "Rh 4d": 0.17, "Cu 3d": 0.11, "In 5s": 0.014, "In 5p": 0.29}}, "ground_state": {"method": "r²SCAN", "program": "our DFT code", "energy_above_hull_meV_per_atom": 32, "magnetic_order": "none"}, "notes_on_the_results": {"notes": ["Within 1.5 eV of the Fermi level the density of states, per eV and atom and averaged over about 0.1 eV, is highest (1.71) at +1.45 eV. Within 1.5 eV of the Fermi level it is lowest (0.37) at −0.50 eV."]}, "run_times": {"this_property": ["Our DFT code, r²SCAN single point with density of states (8 atoms, 9×9×9 k-mesh, 16×16×16 k-mesh for the density of states): 26 s on 16 vCPUs (AMD EPYC)."]}}